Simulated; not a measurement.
{"formula": "Ca4PuSe5", "space_group": "I4/mmm", "property": "magnetic ground state among collinear orders", "method": {"name": "r²SCAN+rVV10", "program": "dft", "known_error": "On compounds of Ce, Yb and the actinides in our tests, it told rightly whether a magnet has a net moment or is an antiferromagnet in 29 of 41, and gave moments to 30 of 43 that have no magnetic order."}, "notes": ["The moments are spins alone, and a site's is that within a sphere whose radius is about 0.4 of its atom's shortest bond.", "A label such as Se1 counts that element's sites, in the structure's order.", "The values with spin–orbit coupling rest on a further run, with no atom moved and the spins started along c. All the others leave it out. A small change in an actinide's spin doesn't show that the coupling matters little.", "A partly filled 5f shell has several states in r²SCAN, and a calculation can end in one that is up to 0.1 eV per atom above the lowest, with another gap and another ranking of the magnetic orders. In our tests, r²SCAN's volumes for metals with moments on plutonium ran from 6% too small to 10% too large.", "The moments on plutonium are the spins alone, without the orbital moment, which opposes the spin and is usually as large or larger. The real moments on plutonium, and their order, may be quite different, and in many such metals they vanish. With five 5f electrons plutonium's real moment is about 1 μB at most, and with six it is zero, so a larger spin here doesn't mean a larger real moment.", "DFT can miss strong correlation in the 5f bands of plutonium, so the real states at the Fermi level may be quite different.", "r²SCAN+rVV10 can give a metal moments that are too large, or that the real one lacks, and can choose the wrong order."], "caution": "Some of these results are doubtful; see the notes after them.", "values": {"magnetic_order": "antiferromagnetic", "kind_of_order_is_decided_in_this_method": false, "net_moment_μB_per_formula_unit": 0.0, "site_moments_μB": {"Pu": [5.23, -5.23], "Se1": [0.07, -0.07]}, "with_spin_orbit": {"sizes_of_spin_moments_μB": {"Pu": 5.03}}, "without_it_on_the_same_k_points": {"sizes_of_spin_moments_μB": {"Pu": 5.23}}, "list_of_orders": [{"order": "the ground state's order (spins opposed in none of the Pu–Pu pairs at 4.17 Å, none at 5.90 Å and all at 15.12 Å)", "energy_meV_per_magnetic_atom": -1.8}, {"order": "spins opposed in none of the Pu–Pu pairs at 4.17 Å, none at 5.90 Å and half at 15.12 Å", "energy_meV_per_magnetic_atom": -0.1}, {"order": "parallel spins", "energy_meV_per_magnetic_atom": 0}, {"order": "spins opposed in 1/4 of the Pu–Pu pairs at 4.17 Å, half at 5.90 Å and 1/4 at 15.12 Å", "energy_meV_per_magnetic_atom": 31}, {"order": "spins opposed in half of the Pu–Pu pairs at 4.17 Å, all at 5.90 Å and half at 15.12 Å", "energy_meV_per_magnetic_atom": 87}]}, "structure": {"cell": {"a": 4.173, "c": 29.654}, "sites": [["Ca", "4e", 0, 0, 0.2005], ["Ca", "4e", 0, 0, 0.3994], ["Pu", "2a", 0, 0, 0], ["Se", "2b", 0, 0, 0.5], ["Se", "4e", 0, 0, 0.101], ["Se", "4e", 0, 0, 0.3]], "relaxed_in": "r²SCAN+rVV10", "starting_structure": "a calculated one from the Alexandria database"}, "ground_state": {"method": "r²SCAN+rVV10", "program": "dft", "energy_above_hull_meV_per_atom": 18}, "notes_on_the_results": {"notes": ["By their coarse meshes of k-points, the list's energies can be several meV off.", "The magnetic order is undecided, since the lowest states are too close to rank with confidence. One of them has a net moment of 5.9 μB per formula unit, and the values are for another. Spins are parallel out to 15.05 Å, and opposed in all of the Pu–Pu pairs at 15.12 Å and in all at 16.23 Å. The spins form alternating (001) layers, 14.8 Å apart. The pairs that Se bridges at over 140° are Pu–Se–Pu at 5.90 Å (180°), all parallel.", "This is the lowest state found from six collinear starts. The list's distances and energies, per Pu, are from rougher runs with fewer k-points, on the structure relaxed from parallel spins. With the full k-points, and relaxed only where that promised a gain, this state lies 2.1 meV per Pu below parallel spins. Relaxing this order promised next to no gain, so its structure is the one to which the parallel start relaxed. The list leaves out further states, from +146 up.", "Spin–orbit coupling takes the ground state's density of states at the Fermi level from 0.16 to 0.58 per eV per atom. So large a change may come from a sharp peak, and is then unreliable."]}}